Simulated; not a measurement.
{"formula": "Pd3Ag", "space_group": "Pmm2", "property": "optical response and colour of a metal", "method": {"name": "r²SCAN", "program": "dft", "known_error": "In our tests on 21 metals, its reflectance near 633 nm missed the measured one by 4 percentage points in the median, but by 19 to 28 in copper, TiN and AuAl₂, and in an earlier test by 38 in VN."}, "notes": ["The spectrum is that of independent particles, without local fields or spin–orbit coupling. The free electrons' damping isn't calculated, but taken as 0.1 eV. The transitions between bands are smeared by 0.1 eV, and their lifetimes, which would smooth peaks and dips, are left out.", "A reflectance is a flat surface's at normal incidence, and the colour is that of its mirror reflection in daylight. They and ε are means over polarisations. The film is free-standing and has that mean ε, and the sunlight is AM1.5G. The sphere is far smaller than the wavelength, and a value for a range is a mean over photon energy.", "r²SCAN puts the filled d bands of Ag too high, so any transitions from them begin too low, in a true metal by some tenths of an eV. These are the figures of the magnetic order that is given, and can change much with that order. The plasma energy and colour can be far off if the moments are false.", "The lowest plasmon is taken as the first energy at which ε₁ rises through zero with an ε₂ under 2, or under 5 if that zero is sharp. The strongest peak of energy loss can lie far higher."], "caution": "The crystal's structure or ground state is in some doubt; see the notes after the results.", "structure": {"cell": {"a": 2.755, "b": 4.634, "c": 4.857}, "sites": [["Pd", "1a", 0, 0, 0], ["Pd", "1b", 0, 0.5, 0.3246], ["Pd", "1c", 0.5, 0, 0.4934], ["Ag", "1d", 0.5, 0.5, 0.8233]], "relaxed_in": "r²SCAN", "starting_structure": "a calculated one from the Alexandria database"}, "values": {"unscreened_plasma_energy_of_free_electrons_eV": 5.02, "least_unscreened_plasma_energy_over_polarisations_eV": 3.65, "polarisation_of_plasmon_and_onset": "along a", "lowest_plasmon_eV": 7.53, "interband_onset_eV": null, "reflectance_percent": {"450 nm": 57, "550 nm": 60, "633 nm": 63, "650 nm": 64}, "permittivity_at_633_nm": {"ε1": -8.6, "ε2": 17}, "interband_ε2": {"0.5 eV": 95, "0.75 eV": 51, "1 eV": 35, "1.25 eV": 27, "1.5 eV": 22, "2 eV": 16, "3 eV": 10, "5 eV": 5.1}, "plasmonic_quality_−ε1/ε2_at_633_nm": 0.51, "colour_CIELAB": {"L*": 82, "a*": 1, "b*": 3, "C*": 3}, "sunlight_absorbed_by_an_opaque_piece_percent": 32, "daylight_through_a_10_nm_film_percent": 26, "width_of_hyperbolic_range_eV": 0.0, "absorption_of_a_small_sphere_in_water_um2_per_um3": {"400 to 700 nm": 19, "700 to 1350 nm": 4.5}, "mean_interband_ε2_from_800_to_2500_nm": 40}, "ground_state": {"method": "r²SCAN", "program": "dft", "energy_above_hull_meV_per_atom": 32, "magnetic_order": "ferromagnetic", "kind_of_order_is_decided_in_this_method": false}, "notes_on_the_results": {"notes": ["The free electrons' plasma energy is 5.02 eV (6.1 along a, 3.6 along b and 5.0 along c). The plasmon is given for light polarised along a, where the crystal conducts best. With the transitions between bands, the lowest plasmon lies at 7.53 eV, where that polarisation's ε₁ rises through zero and ε₂, with the free electrons' part, is 1.7. By axis, the lowest plasmons are: 7.53 eV along a, 7.45 eV along b and 7.47 eV along c.", "For light polarised along a, the ε₂ of the transitions between bands is already over 1 at 0.3 eV, the lowest energy that is looked at, so no onset is given. A clear window, in which it stays under 1 just above the plasmon, is looked for only where the plasmon lies under 5 eV.", "At 633 nm, depending on the polarisation, it reflects 66% along a, 59% along b and 64% along c, a contrast of 7 points.", "The absorption of a small sphere of it in water has no strong, clear peak between 0.5 and 5 eV, but rises to 99 μm² per μm³ by 5 eV. The sphere's plasmon needs ε₁ near −3.5 and a small ε₂.", "From 7.45 eV to 7.53 eV, ε₁ is negative for one polarisation and positive for another. But to count as hyperbolic it has to be larger in size than ε₂ in both, and no such range is 0.05 eV wide. Within that stretch it comes nearest at 7.49 eV, where ε is −0.06 + 1.7i along a, 0.07 + 1.5i along b and 0.02 + 1.8i along c.", "The remaining notes are on the crystal's structure and ground state.", "Another structure of this formula, one built by analogy with a form of Pd₃Au, in space group Pm-3m, lies 22 meV per atom below the crystal.", "The magnetic order is undecided, since the lowest states are too close to rank with confidence. DFT often gives a metal weak moments that the real one lacks, so this one's may not be real."]}, "run_times": {"this_property": ["r²SCAN single point with independent-particle optics (4 atoms, 3,360 k-points, 1,680-point k-mesh for the optics, 73 bands, k·p interpolation between the k-points, spin-polarised): 1.9 min on 16 vCPUs (Intel Xeon)."]}}